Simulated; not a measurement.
{"formula": "CsCaIBr2", "space_group": "I4/mcm", "property": "refractive index and optical absorption", "method": {"name": "r²SCAN+rVV10 by independent particles, moved to HSE06's gap, without excitons, local fields, phonons or spin–orbit coupling", "program": "dft", "known_error": "In our tests on 54 crystals with direct gaps over 1.2 eV, it missed the refractive index measured below the gap by 3% on average, while Abbe numbers were about a quarter too high, and absorption near the edge was often only half the measured."}, "notes": ["If p, d or f levels of I form a band edge, spin–orbit coupling mixes them, which can brighten a weak or forbidden transition, though not one that parity forbids.", "The onsets rest on HSE06's gap, which is too narrow in such halides, and leave out excitons, which lower a real edge and so take back part of that error. In our tests on five, that gap lay from 1.5 eV under the measured edge of absorption to 0.3 above it.", "The remaining notes are on the crystal's structure and ground state.", "The gap of a halide in r²SCAN+rVV10 is typically 25 to 35% too narrow, by our tests.", "With spin–orbit coupling a gap in r²SCAN+rVV10 is usually too narrow, so it needn't be nearer the real one than the gap without."], "caution": "Some of these results are doubtful; see the notes after them.", "values": {"refractive_index_at_long_wavelengths": 1.79, "electronic_permittivity": 3.2, "refractive_index_at_589_nm": 1.83, "refractive_index_at_589_nm_by_polarisation": {"across c": 1.82, "along c": 1.85}, "birefringence_at_long_wavelengths": 0.026, "birefringence_at_589_nm": 0.03, "abbe_number": 31, "onset_of_direct_absorption_at_1_per_μm_eV": 5.71, "onset_above_band_gap_eV": 0.13, "onset_of_direct_absorption_at_10_per_μm_eV": 5.93, "direct_absorption_at_589_nm_per_μm": 0, "efficiency_of_an_ideal_solar_cell_0.5_μm_thick_by_direct_absorption_percent": 0.0}, "structure": {"cell": {"a": 7.855, "c": 12.43}, "sites": [["Cs", "4b", 0, 0.5, 0.25], ["Ca", "4c", 0, 0, 0], ["I", "4a", 0, 0, 0.25], ["Br", "8h", 0.1889, 0.6889, 0]], "relaxed_in": "r²SCAN+rVV10", "starting_structure": "a calculated one, made by putting other elements into a structure from the Materials Project or the Crystallography Open Database and relaxing it with the learned potential PET-OMat"}, "ground_state": {"method": "r²SCAN+rVV10", "program": "dft", "energy_above_hull_meV_per_atom": 4, "magnetic_order": "none"}, "notes_on_the_results": {"notes": ["Every transition is moved up by 0.61 eV, which makes the least direct gap 5.59 eV, as in HSE06. That is also its band gap.", "The transition across r²SCAN+rVV10's least direct gap, at Γ, is forbidden or nearly so: its Kane energy 2|p|²/m is under 0.01 eV. The first transition at that point whose mean Kane energy is 1 eV or more lies 0.14 eV higher.", "The polarisations' onsets lie close together: their spread, from where one reaches 1 per μm to where all do, is 0.04 eV.", "Up to 13 eV, the mean ε₂, smoothed by 0.1 eV, has peaks of 6.0 at 6.9 eV and 4.9 at 8.1 eV.", "Spin–orbit coupling, which is left out, narrows the least direct gap by 0.24 eV, and may move the onsets by as much."]}, "run_times": {"this_property": ["HSE06 single point with band energies (10 atoms, 16 k-points, bands at 3 k-points): 21 s on 16 vCPUs (Intel Xeon).", "r²SCAN+rVV10 single point with independent-particle optics (10 atoms, 75 k-points, 125 bands, k·p interpolation between the k-points): 96 s on 4 vCPUs (Intel Xeon).", "r²SCAN+rVV10 single point with independent-particle optics (10 atoms, 75 k-points, 1 k-point for the optics, 45 empty bands): 44 s on 4 vCPUs (Intel Xeon).", "Together these used 15 vCPU-minutes."]}}